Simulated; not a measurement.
{"material": "amorphous SiO₂/largely crystalline HfO₂ with an oxide layer of 75% Li and 25% Dy", "family": "dipole layers between amorphous silica and largely crystalline hafnia", "design": {"dopant": "Li", "codopant": "Dy", "share": 25}, "added_cations_1e14_per_cm2": {"Dy": 1.81, "Li": 5.44}, "method": "Learned potentials made this structure. NEP89 quenched the two films, and PET-MAD relaxed them, and then, with every mass set to 25 u, melted the middle of the stack at 5000 K, held it at 3200 K for 4.5 ps, cooled it to 1400 K in 9 ps and then to 100 K, and relaxed it. r²SCAN in our DFT code at 500 eV (PAW, Γ point, dipole correction) then relaxed it for up to 12 steps, towards 0.12 eV/Å. Atoms tagged 0 stayed where the potentials put them, and those tagged 2 moved as one body. The undoped stacks' and crystalline oxides' values were calculated beforehand in our DFT code, with the same PAW files. A threshold shift is the vacuum step of a blank, which is the same stack with a layer of HfO₂, less this stack's. The learned potential is poor for open 4f shells, so it melted Y in place of Dy, and only the DFT relaxation tells the two apart. There Dy is trivalent, with its 4f electrons held in the core, so their levels are left out of the gap.", "check_against_measurements": "This method missed its check: for six elements, differences between mean shifts were 0.32 V off, where 0.25 was allowed and predicting no change gives 0.44. That supports a large change's direction, and not its size. The other quantities are unchecked. Measured with Dy alone, in other stacks: about −0.25 V from a 1 nm cap, of which an unknown share reached the interface (Van Elshocht et al., Journal of Vacuum Science and Technology B 27, 209, 2009). No measured shift was compared for Li.", "limits": "There is no silicon channel, gate metal or fixed charge, and the layer was put at the interface by hand. The potentials have no explicit long-range electrostatics. PET-MAD's energies favour large dipoles more than r²SCAN's do, so it probably exaggerates differences between layers. The slab's free faces can set its gap. The melt's height is fixed by an assumed volume for each oxide, which the added thickness mostly repeats.", "note": "This is one small glass. Its step scatters from glass to glass by 0.6 to 1.2 V, depending on the layer, so only the mean of many is a prediction. A state's shares are as our DFT code divides it among the atoms, and another division would give other shares.", "caution": "Some of these results are doubtful; see the notes after them.", "zero_of_the_shifts": "The blank only adds HfO₂ to HfO₂, which should shift nothing, yet its vacuum step lies 0.26 ± 0.05 V from that of the stack with no layer, for an unknown cause. So the zero of these shifts is unsure by about that much, and those from the blank were mostly more negative than the measured ones.", "threshold_shift_of_all_cells_V": {"mean": -0.707, "standard_error": 0.075, "cells": 128, "mean_from_the_stack_with_no_layer": -0.443}, "r2SCAN": {"vacuum_step_hafnia_less_silica_eV": -0.987, "slab_gap_eV": 3.965, "highest_filled_state_shares": {"O": 0.93, "Si": 0.03, "Hf": 0.01, "Li": 0.03, "Dy": 0.0}, "lowest_empty_state_shares": {"O": 0.4, "Si": 0.0, "Hf": 0.6, "Li": 0.0, "Dy": 0.0}, "threshold_shift_V": -0.435, "largest_force_left_eV_per_angstrom": 0.105, "dopants": {"Dy": {"effective_coordination_number": 5.87, "oxygen_bond_angstrom": 2.291, "share_of_its_oxygens_on_Si": 0.58, "share_of_its_oxygens_on_Hf": 0.67}, "Li": {"effective_coordination_number": 2.69, "oxygen_bond_angstrom": 1.928, "share_of_its_oxygens_on_Si": 0.62, "share_of_its_oxygens_on_Hf": 0.54}}, "Si_O_Si_bridges": 40, "oxygens_on_one_Si": 16, "O_O_bonds": 0}, "structure_from_the_learned_potentials": {"cell_angstrom": [10.5, 10.5, 28.0], "elements": "O O Si O O O O O O Si Si O Si Si Si O O O Si O O O Si O O O Si Si O O Si O O O Si O Si O O Si O O O O O Si O Si O Si Si O O Si Si Si O O O O O Si O O O O Si Si O O O O Hf Hf O Hf O O Hf O Hf O O Hf Hf O Hf O Hf O O O O O O Hf O O O O O Hf O Hf O O Hf Hf O O Hf O O O O O O O O O Hf O O O O Hf O O Hf Hf Hf O O Hf O Hf Hf O O O O O Hf O O O O Li Li Li O O Dy Li Li Li Dy O", "tags": "10000100011111010100010000011110100100011101110110011100100100010010101011121212111122212122221111112211112121212221212212112212111122222222112211111111111111", "positions_angstrom": [[5.224, 4.007, 10.351], [2.27, 1.735, 8.568], [4.449, 5.534, 6.37], [8.019, 7.15, 5.377], [8.524, 3.012, 6.602], [9.594, 1.419, 14.76], [5.318, 6.712, 5.629], [0.569, 9.319, 8.818], [6.514, 10.289, 7.868], [2.838, 0.741, 9.774], [2.8, 7.657, 12.447], [5.842, 8.62, 9.935], [9.266, 1.956, 13.263], [0.796, 0.166, 12.201], [6.81, 8.898, 8.685], [9.176, 3.545, 13.556], [5.598, 1.404, 6.005], [8.316, 9.126, 9.293], [6.651, 0.181, 6.27], [6.735, 7.722, 7.575], [9.37, 0.597, 8.021], [3.308, 3.507, 12.088], [8.494, 4.187, 7.714], [1.124, 5.967, 8.493], [9.398, 8.479, 7.068], [2.342, 7.92, 7.346], [1.857, 1.486, 6.98], [1.994, 3.832, 15.578], [4.075, 1.538, 10.448], [1.329, 7.648, 11.846], [6.366, 0.92, 12.929], [7.057, 4.287, 8.415], [3.064, 2.644, 15.589], [2.818, 5.676, 6.276], [5.484, 4.293, 8.76], [2.499, 5.121, 16.477], [4.62, 2.615, 6.502], [8.17, 0.663, 5.833], [8.886, 5.684, 7.298], [5.378, 8.726, 11.499], [1.644, 10.375, 13.531], [4.477, 4.805, 14.18], [1.88, 10.378, 6.748], [2.979, 7.993, 14.052], [1.812, 4.46, 14.039], [10.213, 7.869, 11.922], [4.791, 5.529, 7.965], [3.436, 4.805, 17.768], [3.256, 6.096, 12.338], [1.972, 9.331, 7.981], [1.638, 6.504, 7.026], [7.914, 1.29, 12.64], [10.154, 9.524, 11.926], [3.215, 4.722, 13.17], [9.27, 1.555, 6.698], [6.573, 7.714, 5.955], [9.701, 7.184, 13.321], [0.367, 1.914, 6.421], [4.869, 4.063, 5.77], [6.068, 0.775, 14.517], [4.868, 2.918, 8.104], [9.285, 6.987, 6.416], [3.149, 9.836, 8.973], [5.864, 10.208, 12.017], [9.59, 3.572, 8.742], [6.321, 9.27, 5.483], [4.55, 2.838, 11.292], [9.541, 9.507, 8.324], [1.728, 0.461, 10.892], [3.066, 2.214, 6.183], [9.363, 7.104, 10.84], [0.346, 6.641, 6.025], [5.002, 2.382, 18.633], [6.867, 5.158, 17.427], [8.36, 6.838, 17.154], [3.238, 0.82, 21.085], [6.736, 1.211, 19.05], [8.488, 9.912, 20.607], [4.918, 7.763, 18.303], [6.737, 7.507, 22.62], [9.645, 0.052, 16.389], [8.02, 9.441, 15.9], [8.878, 4.191, 17.675], [8.364, 2.51, 18.72], [10.238, 6.068, 21.097], [3.234, 4.694, 22.57], [8.491, 3.403, 22.193], [7.261, 6.917, 14.546], [4.989, 8.655, 22.191], [3.226, 8.584, 18.868], [1.489, 7.184, 20.804], [4.987, 1.938, 20.8], [4.988, 7.186, 20.802], [3.236, 9.944, 22.553], [3.741, 8.636, 11.558], [8.383, 8.013, 18.741], [10.283, 6.902, 19.025], [10.398, 9.039, 15.167], [5.402, 6.483, 16.783], [6.607, 9.026, 18.205], [10.236, 7.506, 22.619], [3.238, 6.067, 21.097], [4.774, 8.924, 16.237], [1.652, 1.844, 18.023], [8.426, 1.632, 16.931], [9.87, 9.329, 18.112], [6.737, 6.07, 21.094], [1.843, 9.272, 15.298], [10.242, 2.253, 22.613], [5.28, 1.439, 16.922], [8.488, 8.658, 22.192], [1.634, 7.972, 16.816], [8.493, 4.662, 20.614], [1.492, 1.938, 20.795], [1.484, 9.909, 20.606], [6.675, 3.662, 18.797], [6.74, 9.95, 22.563], [9.759, 5.451, 15.433], [4.993, 9.91, 20.607], [10.243, 4.696, 22.571], [1.268, 8.341, 18.684], [3.238, 2.25, 22.62], [6.71, 6.544, 19.044], [1.307, 0.312, 16.674], [4.984, 4.66, 20.614], [4.987, 3.403, 22.195], [7.116, 3.961, 15.727], [6.738, 4.696, 22.565], [9.121, 3.522, 15.687], [6.222, 10.193, 16.498], [8.976, 7.371, 15.225], [4.864, 4.099, 17.278], [8.487, 7.186, 20.802], [10.24, 0.818, 21.087], [6.738, 2.256, 22.616], [1.488, 8.653, 22.191], [6.738, 0.821, 21.088], [3.24, 7.504, 22.623], [10.237, 9.948, 22.562], [8.489, 1.937, 20.8], [3.27, 1.061, 18.936], [0.698, 3.192, 16.369], [1.491, 3.402, 22.193], [1.488, 4.658, 20.612], [5.537, 2.306, 12.498], [2.867, 3.452, 18.484], [10.425, 1.581, 12.186], [10.265, 5.223, 13.587], [7.705, 6.937, 12.527], [10.046, 5.69, 17.487], [3.552, 6.035, 18.796], [5.92, 7.604, 12.479], [5.146, 7.039, 14.644], [9.606, 2.055, 9.781], [10.093, 6.314, 9.424], [0.842, 4.187, 8.668], [5.205, 2.881, 15.198], [10.345, 1.616, 18.89]]}, "structure_after_r2SCAN": {"cell_angstrom": [10.5, 10.5, 28.0], "elements": "O O Si O O O O O O Si Si O Si Si Si O O O Si O O O Si O O O Si Si O O Si O O O Si O Si O O Si O O O O O Si O Si O Si Si O O Si Si Si O O O O O Si O O O O Si Si O O O O Hf Hf O Hf O O Hf O Hf O O Hf Hf O Hf O Hf O O O O O O Hf O O O O O Hf O Hf O O Hf Hf O O Hf O O O O O O O O O Hf O O O O Hf O O Hf Hf Hf O O Hf O Hf Hf O O O O O Hf O O O O Li Li Li O O Dy Li Li Li Dy O", "tags": "10000100011111010100010000011110100100011101110110011100100100010010101011121212111122212122221111112211112121212221212212112212111122222222112211111111111111", "positions_angstrom": [[5.223, 4.041, 10.343], [2.27, 1.735, 8.568], [4.449, 5.534, 6.37], [8.019, 7.15, 5.377], [8.524, 3.012, 6.602], [9.61, 1.57, 14.563], [5.318, 6.712, 5.629], [0.569, 9.319, 8.818], [6.514, 10.289, 7.868], [2.846, 0.747, 9.755], [2.788, 7.791, 12.298], [5.811, 8.636, 9.891], [9.274, 2.124, 13.079], [0.741, 0.265, 12.099], [6.81, 8.898, 8.685], [9.22, 3.712, 13.355], [5.598, 1.404, 6.005], [8.306, 9.141, 9.286], [6.651, 0.181, 6.27], [6.735, 7.722, 7.575], [9.37, 0.597, 8.021], [3.262, 3.602, 12.001], [8.494, 4.187, 7.714], [1.124, 5.967, 8.493], [9.398, 8.479, 7.068], [2.342, 7.92, 7.346], [1.857, 1.486, 6.98], [1.995, 3.984, 15.397], [4.06, 1.565, 10.446], [1.333, 7.898, 11.678], [6.403, 1.031, 12.832], [7.057, 4.287, 8.415], [3.09, 2.824, 15.351], [2.818, 5.676, 6.276], [5.484, 4.293, 8.76], [2.489, 5.272, 16.301], [4.62, 2.615, 6.502], [8.17, 0.663, 5.833], [8.886, 5.684, 7.298], [5.383, 8.835, 11.443], [1.607, 10.53, 13.421], [4.465, 5.014, 13.996], [1.88, 10.378, 6.748], [2.967, 8.086, 13.907], [1.789, 4.649, 13.878], [10.209, 7.997, 11.786], [4.791, 5.529, 7.965], [3.458, 4.954, 17.56], [3.158, 6.215, 12.101], [1.972, 9.331, 7.981], [1.638, 6.504, 7.026], [7.905, 1.492, 12.458], [10.069, 9.651, 11.846], [3.192, 4.887, 13.008], [9.27, 1.555, 6.698], [6.573, 7.714, 5.955], [9.754, 7.282, 13.18], [0.367, 1.914, 6.421], [4.869, 4.063, 5.77], [6.176, 0.889, 14.419], [4.868, 2.918, 8.104], [9.285, 6.987, 6.416], [3.149, 9.836, 8.973], [5.936, 10.304, 11.922], [9.59, 3.572, 8.742], [6.321, 9.27, 5.483], [4.507, 2.891, 11.261], [9.541, 9.507, 8.324], [1.695, 0.48, 10.814], [3.066, 2.214, 6.183], [9.39, 7.203, 10.703], [0.346, 6.641, 6.025], [5.004, 2.548, 18.421], [6.896, 5.307, 17.224], [8.385, 6.967, 16.97], [3.256, 0.931, 20.854], [6.748, 1.319, 18.801], [8.506, 10.023, 20.375], [4.949, 7.912, 18.139], [6.754, 7.618, 22.388], [9.679, 0.209, 16.224], [8.061, 9.6, 15.802], [8.895, 4.328, 17.478], [8.372, 2.649, 18.509], [10.255, 6.179, 20.865], [3.252, 4.805, 22.338], [8.509, 3.514, 21.961], [7.301, 7.091, 14.413], [5.007, 8.766, 21.959], [3.244, 8.729, 18.647], [1.507, 7.295, 20.572], [5.004, 2.05, 20.568], [5.006, 7.297, 20.57], [3.254, 10.055, 22.322], [3.755, 8.816, 11.497], [8.416, 8.15, 18.546], [10.303, 7.002, 18.817], [10.417, 9.197, 15.01], [5.428, 6.646, 16.62], [6.637, 9.147, 18.066], [10.254, 7.617, 22.388], [3.256, 6.178, 20.865], [4.83, 9.116, 16.071], [1.668, 1.985, 17.842], [8.431, 1.788, 16.716], [9.918, 9.449, 17.935], [6.755, 6.181, 20.862], [1.872, 9.409, 15.148], [10.26, 2.365, 22.381], [5.27, 1.632, 16.71], [8.506, 8.769, 21.96], [1.622, 8.074, 16.616], [8.511, 4.773, 20.382], [1.51, 2.049, 20.563], [1.501, 10.021, 20.374], [6.689, 3.788, 18.576], [6.758, 10.061, 22.331], [9.796, 5.588, 15.272], [5.011, 10.022, 20.376], [10.26, 4.807, 22.339], [1.288, 8.446, 18.48], [3.256, 2.361, 22.388], [6.74, 6.654, 18.842], [1.351, 0.448, 16.511], [5.001, 4.771, 20.382], [5.005, 3.514, 21.963], [7.141, 4.126, 15.509], [6.756, 4.808, 22.333], [9.134, 3.667, 15.49], [6.268, 10.387, 16.405], [9.023, 7.523, 15.075], [4.884, 4.269, 17.058], [8.504, 7.298, 20.57], [10.258, 0.93, 20.855], [6.756, 2.368, 22.384], [1.506, 8.765, 21.959], [6.756, 0.932, 20.856], [3.258, 7.615, 22.391], [10.255, 10.059, 22.33], [8.507, 2.049, 20.568], [3.291, 1.201, 18.72], [0.718, 3.319, 16.198], [1.508, 3.514, 21.961], [1.506, 4.77, 20.38], [5.479, 2.383, 12.486], [2.907, 3.592, 18.273], [10.402, 1.704, 11.982], [10.327, 5.38, 13.442], [7.696, 7.008, 12.466], [10.069, 5.81, 17.283], [3.567, 6.172, 18.601], [5.897, 7.686, 12.396], [5.163, 7.223, 14.532], [9.637, 2.101, 9.886], [10.041, 6.264, 9.358], [0.85, 4.18, 8.692], [5.234, 3.044, 14.982], [10.345, 1.717, 18.658]]}, "notes_on_the_results": {"known_limit": "Where our DFT code holds a lanthanide's 4f shell in the core, it uses pslibrary's PAW files with an added f projector. That projector was set by agreement with VASP, so a repeat in VASP isn't wholly independent. "}, "run_times": ["melt and quench of 2 cells with the learned potential PET-MAD, 64 runs (158 atoms): 2,567 to 4,824 s each on 4 vCPUs (AMD EPYC, Intel Xeon).", "r²SCAN relaxation in our DFT code, 128 runs (158 atoms): 110 to 700 s each on 16 vCPUs (AMD EPYC, Intel Xeon).", "HSE06 single point in our DFT code, 4 runs (158 atoms): 462 to 659 s each on 16 vCPUs (AMD EPYC)."]}